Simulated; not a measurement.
{"material": "AlN with Sr on 4.17% of the cation sites and Ti on 4.17% of the cation sites, stress-free", "series": ["AlN with 2 X on cation sites and 2 Ti on cation sites, in a cell of 48 formula units, stress-free: the element X changes", "AlN with 2 Sr on cation sites and 2 X on cation sites, in a cell of 48 formula units, stress-free: the element X changes", "AlN with n Sr on cation sites and n Ti on cation sites, in a cell of 48 formula units, stress-free: the number n changes"], "method": "Plane-wave PAW DFT in our DFT code, with static nuclei, in a neutral periodic cell of 48 formula units, Al44Sr2Ti2N48. Structures were searched with the learned potential PET-MAD, which also proposed the steps, and relaxed on r²SCAN+rVV10's forces at the k-point (¼, ¼, ¼). Values in r²SCAN, PBEsol and LDA are each relaxed again in that functional, on its own lattice, and HSE06's are single points on the r²SCAN+rVV10 structures. Energies, gaps and charges are taken on four k-points that include Γ, after a search for lower electronic states, which also tries spin in the main method, and in the others if the gap is narrow. A gap is between the last filled and the first empty level there, a defect's included. The smooth cutoff is centred at 570 eV, or 510 eV in HSE06. The cell's size and c/a are free, and it keeps its hexagonal shape. The cations are in one fixed quasi-random arrangement. Coordinations are Hoppe's effective ones, with their weighted bond lengths. The dopants' and vacancies' sites aren't searched again in the reversed state, so it can differ in energy. Uniform reversal is a climbing elastic band on which the columns of atoms along c are held in step. The atoms are otherwise free. A barrier is its top over the starting state. That top wasn't tested for a second unstable direction, so a lower way may lie beside it. The polarisation is half the charge that a reversal moves along c, by Berry phases. Those phases, and the images' and the reversed state's energies, are at (¼, ¼, ¼). The steepest slope is the field along c at which the band's own path would run downhill throughout. Nothing is relaxed in a field, so it only estimates the intrinsic coercive field. Real films switch by nuclei and moving walls, at lower fields. The free path holds no atoms, and its barrier depends on the cell's size. It was searched with PET-MAD, on which its way between the saddles rests. The other methods have only the saddle that is highest in the main one.", "known_errors": ["The checks against measurements give mean differences, for r²SCAN+rVV10 unless another method is named. Our marks were set beforehand. A value's is in brackets, and changes between compositions or stresses have to be within 50% of their size, with 80% going the right way.", "The polarisation, against the remanent one of AlScN, AlBN, AlYN, AlGdN, GaScN and ZnMgO films: 7% off on 15 values (mark 10%); the changes are 37% off; 6 of 6 go the right way. This met our marks.", "The steepest slope of a uniform reversal's energy against its polarisation, in stress-free cells, against alloy films' coercive fields: 4.0 times as large on 9 values (mark 50%). This missed our marks. In clamped AlScN it's 6 times. Films switch by nuclei and moving walls.", "That slope's relative changes, against those of coercive fields: the changes are 39% off; 12 of 14 go the right way. This met our marks.", "Barriers have no measured values. Other dopants weren't checked, nor the effects of vacancies.", "VASP's r²SCAN+rVV10 differs by 1% on 6 barriers (of 228 meV per formula unit on average).", "In undoped crystals, on 24 barriers (of 409 meV per formula unit on average), the differences from the RPA are 3% for r²SCAN+rVV10, 4% for r²SCAN, 8% for PBEsol, 4% for LDA and 2% for HSE06.", "The free path is searched twice, the second time harder, and the lower sound one is kept. ", "Our DFT code warns that the Berry phases' mesh is coarse, but 2×2×4 k-points changed 7 polarisations by 0.2% at most.", "Another quasi-random arrangement of the dopants changed 12 uniform barriers by 4% on average, and 19 meV per formula unit at most."], "starting_state": {"r²SCAN+rVV10": {"a_A": 3.149, "c_A": 5.015, "c_over_a": 1.593, "mean_u": 0.3832, "least_and_most_buckling_of_a_column_A": [0.31, 0.67], "volume_per_cation_site_A3": 21.53, "by_element": {"Al": {"coordination": 4.0, "bond_A": 1.897, "bader_charge_e": 2.5}, "Sr": {"coordination": 4.0, "bond_A": 2.342, "bader_charge_e": 1.4}, "Ti": {"coordination": 4.0, "bond_A": 1.924, "bader_charge_e": 2.05}, "N": {"coordination": 3.8, "bond_A": 1.898, "bader_charge_e": -2.43}}}, "gap_eV": {"r²SCAN+rVV10": 2.79, "HSE06": 3.9}}, "uniform_reversal": {"by the layered hexagonal structure": {"motion": "Each buckled layer flattens, and buckles the other way.", "barrier_meV_per_formula_unit": {"r²SCAN+rVV10": 239.9, "r²SCAN": 248.9, "PBEsol": 201.0, "LDA": 200.1, "HSE06": 237.0}, "polarisation_uC_per_cm2": {"r²SCAN+rVV10": 130.6, "r²SCAN": 130.3, "PBEsol": 129.5, "LDA": 131.5}, "steepest_slope_as_a_field_there_and_back_MV_per_cm": {"r²SCAN+rVV10": [29.7, 30.3], "r²SCAN": [30.4, 31.0], "PBEsol": [25.6, 26.1], "LDA": [26.0, 26.4]}, "reversed_state's_energy_meV_per_formula_unit": {"r²SCAN+rVV10": 8.7, "r²SCAN": 8.4, "PBEsol": 7.9, "LDA": 8.3}, "r²SCAN+rVV10": {"anions'_mean_travel_against_the_cations_A": 1.175, "effective_charge_of_an_anion_over_that_travel_e": -2.99, "images": {"charge_switched_uC_per_cm2": [0.0, 7.7, 19.7, 38.1, 64.7, 101.2, 155.6, 180.3, 205.6, 227.5, 242.7, 253.5, 261.1], "energy_meV_per_formula_unit": [0.0, 16.4, 62.8, 131.8, 199.3, 234.0, 239.8, 230.1, 191.2, 127.0, 67.7, 25.2, 8.7], "largest_force_left_eV_per_A": 0.07}}, "top": {"r²SCAN+rVV10": {"a_A": 3.322, "c_A": 4.271, "c_over_a": 1.286, "mean_u": 0.521, "least_and_most_buckling_of_a_column_A": [-0.1, -0.06], "volume_per_cation_site_A3": 20.4, "by_element": {"Al": {"coordination": 4.4, "bond_A": 1.941, "bader_charge_e": 2.52}, "Sr": {"coordination": 4.9, "bond_A": 2.296, "bader_charge_e": 1.36}, "Ti": {"coordination": 4.6, "bond_A": 1.988, "bader_charge_e": 2.07}, "N": {"coordination": 4.3, "bond_A": 1.944, "bader_charge_e": -2.45}}}, "gap_eV": {"r²SCAN+rVV10": 1.79, "HSE06": 2.74}}}}, "lowest_free_path_found": {"search": "PET-MAD relaxed 10 paths, towards 1 reversed state. The one that was kept, by its r²SCAN+rVV10 top, began as the route by the layered hexagonal structure, taken by single columns. It has 23 high summits in PET-MAD, of which r²SCAN+rVV10 refined 1.", "barrier_meV_per_formula_unit": {"r²SCAN+rVV10": 81.1, "r²SCAN": 77.8, "PBEsol": 78.6, "LDA": 81.9, "HSE06": 77.7}, "r²SCAN+rVV10": {"barrier_eV_per_cell": 3.89, "barrier_over_the_lowest_uniform_one": 0.34, "columns_at_the_top": {"under a fifth of the way": 10, "on their way": 1, "over four fifths of the way": 13}}, "top": {"r²SCAN+rVV10": {"a_A": 3.161, "c_A": 5.063, "c_over_a": 1.602, "mean_u": 0.5156, "least_and_most_buckling_of_a_column_A": [-0.67, 0.7], "volume_per_cation_site_A3": 21.91, "by_element": {"Al": {"coordination": 3.9, "bond_A": 1.892, "bader_charge_e": 2.5}, "Sr": {"coordination": 4.1, "bond_A": 2.352, "bader_charge_e": 1.41}, "Ti": {"coordination": 4.0, "bond_A": 1.929, "bader_charge_e": 2.05}, "N": {"coordination": 3.8, "bond_A": 1.894, "bader_charge_e": -2.43}}}, "gap_eV": {"r²SCAN+rVV10": 2.49, "HSE06": 3.6}}}, "changes": {"from": "AlN, stress-free", "the barrier to uniform reversal by the layered hexagonal structure, in meV per formula unit": {"r²SCAN+rVV10": 13.7, "r²SCAN": 14.1, "PBEsol": 6.5, "LDA": 6.0, "HSE06": 13.4, "methods_agree_on_the_sign": "yes"}, "the barrier on the lowest free path found, in meV per formula unit": {"r²SCAN+rVV10": -13.9, "r²SCAN": -13.6, "PBEsol": -13.9, "LDA": -14.1, "HSE06": -14.3, "methods_agree_on_the_sign": "yes"}, "the polarisation that reverses by the layered hexagonal structure, in μC/cm²": {"r²SCAN+rVV10": -4.4, "r²SCAN": -4.4, "PBEsol": -4.3, "LDA": -4.5, "methods_agree_on_the_sign": "yes"}}, "r²SCAN+rVV10_structure_at_the_top_by_the_layered_hexagonal_structure": {"cell_A": [[9.965, 0.0, 0.0], [0.0, 11.506, 0.0], [0.0, 0.0, 8.541]], "fractional_positions": {"Al": "0.9983 0.0017 0.9680; 0.1635 0.2520 0.9664; 0.9997 0.1679 0.2139; 0.1619 0.4171 0.2099; 0.9956 0.0013 0.4634; 0.1629 0.2557 0.4653; 0.9998 0.1676 0.7180; 0.1596 0.4183 0.7207; 0.9973 0.4996 0.9667; 0.1624 0.7498 0.9660; 0.0000 0.6646 0.2141; 0.1607 0.9147 0.2109; 0.9946 0.5004 0.4637; 0.1574 0.7477 0.4647; 0.9995 0.6638 0.7167; 0.1585 0.9146 0.7201; 0.3296 0.9977 0.9664; 0.5031 0.2419 0.9742; 0.3299 0.1707 0.2068; 0.5018 0.4166 0.2131; 0.5036 0.2492 0.4561; 0.3307 0.1656 0.7255; 0.3291 0.5034 0.9663; 0.5006 0.7486 0.9597; 0.3297 0.6702 0.2110; 0.5026 0.9159 0.2080; 0.5052 0.7474 0.4724; 0.3269 0.6718 0.7198; 0.5052 0.9156 0.7232; 0.6709 0.9978 0.9680; 0.8330 0.2483 0.9660; 0.6703 0.1634 0.2155; 0.8369 0.4123 0.2156; 0.6720 0.9965 0.4633; 0.8337 0.2475 0.4659; 0.6701 0.1576 0.7166; 0.8393 0.4152 0.7158; 0.6744 0.5024 0.9643; 0.8367 0.7531 0.9601; 0.8356 0.9189 0.2159; 0.6764 0.5021 0.4657; 0.8375 0.7539 0.4714; 0.6739 0.6708 0.7137; 0.8371 0.9192 0.7151", "Sr": "0.3331 0.0027 0.4664; 0.5028 0.4108 0.7175", "Ti": "0.3279 0.5023 0.4615; 0.6700 0.6686 0.2180", "N": "0.9988 0.0037 0.2223; 0.1626 0.2530 0.2233; 0.0013 0.1669 0.4772; 0.1583 0.4205 0.4727; 0.9977 0.0036 0.7305; 0.1631 0.2537 0.7293; 0.9989 0.1681 0.9754; 0.1644 0.4188 0.9785; 0.9982 0.5002 0.2243; 0.1635 0.7475 0.2235; 0.9960 0.6624 0.4762; 0.1364 0.9027 0.4773; 0.9987 0.4989 0.7275; 0.1621 0.7494 0.7288; 0.9968 0.6651 0.9756; 0.1583 0.9130 0.9766; 0.3325 0.9985 0.1995; 0.5024 0.2465 0.2175; 0.3322 0.2011 0.4794; 0.5074 0.4213 0.4492; 0.3282 0.9950 0.7482; 0.5037 0.2159 0.7366; 0.3280 0.1704 0.9768; 0.5011 0.4213 0.9966; 0.3269 0.5034 0.2249; 0.4979 0.7485 0.2261; 0.3317 0.6717 0.4727; 0.5282 0.9020 0.4821; 0.3060 0.5140 0.7246; 0.5007 0.7439 0.7265; 0.3327 0.6698 0.9782; 0.5052 0.9124 0.9715; 0.6680 0.9973 0.2220; 0.8347 0.2485 0.2286; 0.6679 0.1632 0.4707; 0.8347 0.4135 0.4721; 0.6738 0.9957 0.7310; 0.8315 0.2496 0.7241; 0.6730 0.1630 0.9824; 0.8350 0.4133 0.9802; 0.6748 0.5019 0.2237; 0.8383 0.7523 0.2286; 0.6720 0.6664 0.4735; 0.8352 0.9182 0.4727; 0.6977 0.5150 0.7298; 0.8374 0.7546 0.7233; 0.6703 0.6707 0.9782; 0.8360 0.9150 0.9797"}}, "run_times": ["one route's r²SCAN+rVV10 relaxations and elastic bands in our DFT code, with starts and steps from PET-MAD (96 atoms): 838 s on 8 vCPUs (AMD EPYC 9755).", "a search for paths with PET-MAD, and its r²SCAN+rVV10 saddles in our DFT code, 2 runs (96 atoms): 2,800 to 6,945 s each on 16 vCPUs (AMD EPYC 9755).", "r²SCAN+rVV10 single points in our DFT code, with a search for lower electronic states and Bader charges (96 atoms): 673 s on 8 vCPUs (AMD EPYC 9755).", "the phases, bands and saddle relaxed again in r²SCAN, in our DFT code, with steps from PET-MAD (96 atoms): 282 s on 8 vCPUs (AMD EPYC 9755).", "r²SCAN single points in our DFT code, with a search for lower electronic states (96 atoms): 284 s on 8 vCPUs (AMD EPYC 9755).", "the phases, bands and saddle relaxed again in PBEsol, in our DFT code, with steps from PET-MAD (96 atoms): 391 s on 8 vCPUs (AMD EPYC 9755).", "PBEsol single points in our DFT code, with a search for lower electronic states (96 atoms): 71 s on 8 vCPUs (AMD EPYC 9755).", "the phases, bands and saddle relaxed again in LDA, in our DFT code, with steps from PET-MAD (96 atoms): 426 s on 8 vCPUs (AMD EPYC 9755).", "LDA single points in our DFT code, with a search for lower electronic states (96 atoms): 81 s on 8 vCPUs (AMD EPYC 9755).", "HSE06 single points in our DFT code, with a search for lower electronic states (96 atoms): 33 s on one H100.", "r²SCAN+rVV10 single points in our DFT code, with a search for lower electronic states and Berry phases (96 atoms): 358 s on 8 vCPUs (AMD EPYC 9755).", "r²SCAN single points in our DFT code, with a search for lower electronic states and Berry phases (96 atoms): 308 s on 8 vCPUs (AMD EPYC 9755).", "PBEsol single points in our DFT code, with a search for lower electronic states and Berry phases (96 atoms): 112 s on 8 vCPUs (AMD EPYC 9755).", "LDA single points in our DFT code, with a search for lower electronic states and Berry phases (96 atoms): 99 s on 8 vCPUs (AMD EPYC 9755)."]}